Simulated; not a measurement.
{"material": "amorphous Hf₀.₇Ga₀.₃O₁.₈₅ on monolayer MoS₂", "family": "amorphous insulators on monolayer channels", "design": {"channel": "MoS2", "host": "Hf", "guest": "Ga", "share": 0.3, "nitrogen": 0}, "what": "one periodic stack of amorphous Hf₀.₇Ga₀.₃O₁.₈₅ and monolayer MoS₂, with two interfaces", "formula": "Ga12Hf28Mo12H8O78S24", "method": "A stack is periodic, with one perfect trigonal prismatic sheet of 12 formula units between the two faces of a film of the insulator. The film was melted and quenched alone by the learned potential PET-MAD, with every mass set to 25 u, and four hydrogens on each face, which extra anions balance (two H₂O in an oxide). Restraints kept it within 21 Å, the anions apart, and each hydrogen on an anion near its face. That potential, with D3's dispersion, laid the sheet on the film and set the stack's height. Then r²SCAN+rVV10 relaxed its atoms for up to about eight steps at Γ, and r²SCAN at one other k-point lined up the sheet and the film's middle by the potentials at their atoms. The insulator's edges are medians over 6 cells of the glass alone, which PET-MAD quenched and r²SCAN relaxed. They are from PBE0 with 1/ε∞ of exact exchange, in one snapshot of PET-MAD's zero-point and 300 K vibrations. The sheet is cut from the 2H crystal, as r²SCAN+rVV10 relaxes that. Its edges are the free sheet's in HSE06, each moved as spin–orbit coupling moves r²SCAN's. The code is our DFT code, but for the crystal, the spin–orbit shifts and the glass's ε∞, which are VASP's.", "check_against_measurements": {"summary": "This method failed its check, against 20 barriers for holes by photoemission on MoS₂ and WS₂ of one or more layers. A change of insulator was 1.31 eV off (root mean square), where 0.5 was allowed and predicting no change gives 1.28. The values were 1.0 eV off, and the worst, one each of TiO₂ and ZnO, 2.5 eV. Three changes of channel on silica were 0.95 eV off, against 0.57. Six conduction edges by internal photoemission were from 0.4 eV too low to 1.4 eV too high. These figures are from before hydrogen was tethered to the anions in the melt. The channel's gap, which the barrier for electrons subtracts, is unchecked, as are the density, the permittivity and the bonds.", "properties": {}}, "caveats": ["The barriers rest on the dipoles of the film's faces, which the potential and the assumed amount of hydrogen set, and the standard errors leave that out. The potential feels no long-range field, and nothing keeps a film unpolarised. So a stack's barriers are for the film's middle, between faces whose own can differ by 2 eV. An insulator that is grown on a sheet may meet it quite differently, and its screening of the sheet's gap isn't included.", "A stack has a gap if r²SCAN gives it over 0.3 eV at its one k-point. The others are averaged in, and the mean is unsound if they are the majority.", "By our own rule, a cell is partly crystallised if its cations' strongest Bragg peak is over half a perfect crystal's. Glassy ones have 0.15 to 0.4 of it, and some lie between.", "The hybrid's gaps of these glasses can miss those of real films by about 2 eV either way. Silica's is 9.9 eV against a measured 8.9 (Afanas'ev and Stesmans, 2000).", "The quick quench leaves defects in some films, such as molecules of water, or silicon with under four anions."], "against_photoemission": "This very pair wasn't compared. In the check's HfO₂ on multilayer MoS₂, the barrier for holes is 0.19 eV above the median of 2 series of measurements (whose values span 0.2 eV). This design may miss by another amount.", "this_stack": {"electron_barrier_ev": 1.58, "hole_barrier_ev": 2.299, "r2scan_gap_at_one_k_point_ev": 2.11}, "mean_of_all_stacks": {"electron_barrier_ev": 1.877, "hole_barrier_ev": 2.002, "percent_with_a_gap": 100.0}, "partly_crystallised": false, "strongest_bragg_peak_of_the_cations": 0.286, "closest_pair_across_without_hydrogen": {"atoms": "S–O", "angstrom": 2.81}, "hydrogens_on_no_anion": 0, "oxygens_with_two_or_more_hydrogens": 1, "quench_ps": 14.4, "structure_from_learned_potential": {"lattice_angstrom": [[11.0, 0.0, 0.0], [-5.5, 9.526, 0.0], [0.0, 0.0, 23.629]], "sites_fractional": [["Mo", 0.1796, 0.6496, 0.0718], ["S", 0.8501, 0.3184, 0.009], ["S", 0.844, 0.3139, 0.1384], ["Mo", 0.3459, 0.9826, 0.0704], ["S", 0.0123, 0.6473, 0.006], ["S", 0.0145, 0.6532, 0.1376], ["Mo", 0.1813, 0.1492, 0.0696], ["S", 0.8467, 0.8146, 0.0036], ["S", 0.8471, 0.8172, 0.1356], ["Mo", 0.3472, 0.4838, 0.0709], ["S", 0.0151, 0.1529, 0.0044], ["S", 0.0141, 0.1438, 0.135], ["Mo", 0.5128, 0.8149, 0.0695], ["S", 0.1787, 0.4825, 0.0064], ["S", 0.1828, 0.4848, 0.1379], ["Mo", 0.5137, 0.3172, 0.0709], ["S", 0.1799, 0.982, 0.004], ["S", 0.1795, 0.9829, 0.1358], ["Mo", 0.6804, 0.65, 0.0704], ["S", 0.3485, 0.3185, 0.0047], ["S", 0.346, 0.3166, 0.1361], ["Mo", 0.8472, 0.9812, 0.0686], ["S", 0.5132, 0.6483, 0.0043], ["S", 0.5144, 0.6508, 0.1362], ["Mo", 0.6791, 0.1482, 0.0713], ["S", 0.3441, 0.8145, 0.0048], ["S", 0.3483, 0.8178, 0.1364], ["Mo", 0.8469, 0.4845, 0.0732], ["S", 0.5143, 0.1507, 0.005], ["S", 0.5118, 0.1493, 0.1366], ["Mo", 0.0131, 0.8162, 0.0702], ["S", 0.6823, 0.4831, 0.0057], ["S", 0.6783, 0.4847, 0.1375], ["Mo", 0.0154, 0.3161, 0.0731], ["S", 0.6797, 0.984, 0.0037], ["S", 0.681, 0.9794, 0.1343], ["O", 0.2167, 0.9349, 0.3479], ["O", 0.2586, 0.7488, 0.4101], ["Hf", 0.3711, 0.12, 0.6539], ["O", 0.7182, 0.7302, 0.6518], ["O", 0.2477, 0.6168, 0.62], ["Ga", 0.5809, 0.6439, 0.3188], ["O", 0.767, 0.286, 0.9002], ["Hf", 0.7604, 0.8449, 0.5767], ["Ga", 0.4703, 0.9659, 0.4988], ["O", 0.5531, 0.8567, 0.7006], ["O", 0.3035, 0.272, 0.8085], ["Hf", 0.3586, 0.3885, 0.3829], ["O", 0.2213, 0.1687, 0.422], ["O", 0.6619, 0.0568, 0.2468], ["Hf", 0.6283, 0.7029, 0.7268], ["O", 0.4346, 0.2486, 0.3629], ["Hf", 0.4242, 0.7156, 0.4077], ["O", 0.8338, 0.3744, 0.552], ["O", 0.3949, 0.325, 0.6503], ["O", 0.9734, 0.916, 0.3987], ["O", 0.1827, 0.5279, 0.7204], ["O", 0.9312, 0.2767, 0.7626], ["O", 0.1555, 0.2099, 0.5236], ["Hf", 0.8834, 0.6845, 0.6566], ["O", 0.7038, 0.2312, 0.4304], ["O", 0.1344, 0.952, 0.4862], ["Hf", 0.129, 0.8317, 0.5535], ["Hf", 0.2691, 0.4293, 0.6598], ["Ga", 0.6381, 0.9879, 0.7569], ["O", 0.1739, 0.2773, 0.3371], ["O", 0.5482, 0.6146, 0.4075], ["O", 0.2154, 0.0164, 0.7157], ["O", 0.0462, 0.6881, 0.7053], ["O", 0.5561, 0.8985, 0.4497], ["O", 0.7911, 0.4367, 0.7595], ["Ga", 0.2581, 0.4105, 0.5181], ["O", 0.5585, 0.8242, 0.5831], ["O", 0.9095, 0.391, 0.671], ["O", 0.8441, 0.7347, 0.7442], ["O", 0.6453, 0.6242, 0.5454], ["O", 0.8107, 0.7446, 0.8641], ["O", 0.0029, 0.648, 0.8143], ["Ga", 0.0337, 0.2981, 0.3674], ["O", 0.8535, 0.1972, 0.3376], ["O", 0.8352, 0.9392, 0.5032], ["Hf", 0.6014, 0.0116, 0.6247], ["O", 0.5671, 0.0464, 0.3576], ["O", 0.016, 0.651, 0.5996], ["Hf", 0.8716, 0.918, 0.8222], ["O", 0.68, 0.4466, 0.4567], ["O", 0.956, 0.477, 0.269], ["O", 0.0698, 0.3246, 0.622], ["Hf", 0.0049, 0.4898, 0.7573], ["O", 0.7564, 0.7249, 0.2958], ["Hf", 0.1267, 0.8235, 0.7689], ["O", 0.028, 0.4328, 0.8418], ["O", 0.1045, 0.4422, 0.5189], ["O", 0.9871, 0.2404, 0.2415], ["Hf", 0.0199, 0.0581, 0.4662], ["O", 0.4295, 0.599, 0.698], ["Hf", 0.1297, 0.5639, 0.4508], ["Hf", 0.6627, 0.2908, 0.5071], ["O", 0.455, 0.1297, 0.8461], ["Hf", 0.7897, 0.5909, 0.8158], ["O", 0.5114, 0.2284, 0.7317], ["O", 0.7079, 0.4885, 0.6434], ["O", 0.5919, 0.5302, 0.7719], ["O", 0.6546, 0.0961, 0.815], ["O", 0.6773, 0.8517, 0.788], ["Hf", 0.1526, 0.1276, 0.7623], ["Hf", 0.3346, 0.7351, 0.696], ["O", 0.3496, 0.6252, 0.4902], ["O", 0.3745, 0.4908, 0.5815], ["O", 0.0613, 0.6885, 0.4849], ["O", 0.7146, 0.1294, 0.6976], ["O", 0.4811, 0.7502, 0.3216], ["O", 0.445, 0.107, 0.4713], ["O", 0.0188, 0.0145, 0.2895], ["Hf", 0.8521, 0.2223, 0.8444], ["O", 0.9977, 0.4422, 0.3897], ["O", 0.7241, 0.3437, 0.3165], ["O", 0.5698, 0.1864, 0.6288], ["O", 0.2675, 0.0467, 0.5799], ["Hf", 0.8161, 0.2474, 0.2628], ["Ga", 0.5386, 0.4589, 0.597], ["O", 0.7347, 0.9325, 0.3543], ["Hf", 0.0109, 0.4634, 0.5925], ["Ga", 0.8685, 0.8833, 0.3333], ["O", 0.9499, 0.1762, 0.4307], ["O", 0.3192, 0.8332, 0.5393], ["O", 0.9374, 0.0429, 0.7452], ["Hf", 0.3222, 0.1758, 0.5022], ["O", 0.3964, 0.3959, 0.4731], ["O", 0.4441, 0.471, 0.3089], ["O", 0.2974, 0.8109, 0.7668], ["Ga", 0.8911, 0.494, 0.3418], ["Hf", 0.7005, 0.3225, 0.6884], ["O", 0.649, 0.4228, 0.8593], ["O", 0.6246, 0.0846, 0.5419], ["O", 0.2578, 0.5026, 0.4012], ["Hf", 0.7357, 0.0708, 0.4118], ["Hf", 0.2242, 0.1083, 0.3284], ["O", 0.3174, 0.1658, 0.255], ["Ga", 0.3783, 0.697, 0.5621], ["Hf", 0.4999, 0.326, 0.8013], ["Ga", 0.5948, 0.5446, 0.4737], ["O", 0.951, 0.6632, 0.3694], ["Hf", 0.0977, 0.8206, 0.4097], ["Ga", 0.5949, 0.938, 0.305], ["O", 0.3894, 0.9273, 0.6537], ["O", 0.1483, 0.2517, 0.7034], ["O", 0.9506, 0.838, 0.5951], ["Ga", 0.5849, 0.2243, 0.3681], ["Hf", 0.9345, 0.1867, 0.6847], ["O", 0.0756, 0.9542, 0.8143], ["O", 0.5064, 0.312, 0.5474], ["O", 0.8064, 0.0257, 0.6248], ["O", 0.8981, 0.0786, 0.8675], ["H", 0.0755, 0.3096, 0.2262], ["H", 0.0036, 0.082, 0.268], ["H", 0.3907, 0.2624, 0.2516], ["H", 0.0516, 0.5367, 0.2572], ["H", 0.5335, 0.1084, 0.8354], ["H", 0.718, 0.3381, 0.8909], ["H", 0.0368, 0.4989, 0.8704], ["H", 0.4556, 0.1336, 0.887]]}, "structure_after_r2scan": {"lattice_angstrom": [[11.0, 0.0, 0.0], [-5.5, 9.526, 0.0], [0.0, 0.0, 23.629]], "sites_fractional": [["Mo", 0.2169, 0.6174, 0.0692], ["S", 0.8866, 0.2841, 0.0046], ["S", 0.8787, 0.2836, 0.1353], ["Mo", 0.383, 0.951, 0.0687], ["S", 0.0502, 0.6173, 0.0028], ["S", 0.0505, 0.6185, 0.135], ["Mo", 0.2176, 0.1179, 0.0687], ["S", 0.8842, 0.7848, 0.0027], ["S", 0.8842, 0.7851, 0.1351], ["Mo", 0.3841, 0.4519, 0.0688], ["S", 0.0512, 0.1196, 0.0032], ["S", 0.0516, 0.1158, 0.1355], ["Mo", 0.5506, 0.7844, 0.0685], ["S", 0.2153, 0.4496, 0.0036], ["S", 0.2186, 0.452, 0.136], ["Mo", 0.5509, 0.2853, 0.0679], ["S", 0.2167, 0.9512, 0.0024], ["S", 0.217, 0.9513, 0.135], ["Mo", 0.7173, 0.6186, 0.069], ["S", 0.3836, 0.2852, 0.0021], ["S", 0.3852, 0.2856, 0.1341], ["Mo", 0.8844, 0.9514, 0.0686], ["S", 0.5507, 0.6179, 0.0025], ["S", 0.5506, 0.6185, 0.135], ["Mo", 0.7154, 0.1165, 0.0685], ["S", 0.3829, 0.7837, 0.0027], ["S", 0.3843, 0.7851, 0.135], ["Mo", 0.883, 0.4515, 0.069], ["S", 0.5494, 0.117, 0.0021], ["S", 0.5491, 0.1185, 0.1342], ["Mo", 0.0505, 0.7849, 0.0688], ["S", 0.7185, 0.4534, 0.0028], ["S", 0.716, 0.451, 0.1351], ["Mo", 0.0509, 0.2838, 0.071], ["S", 0.7172, 0.9509, 0.0022], ["S", 0.7173, 0.9502, 0.1343], ["O", 0.2083, 0.9423, 0.351], ["O", 0.245, 0.7531, 0.4103], ["Hf", 0.3597, 0.1306, 0.6544], ["O", 0.7026, 0.7393, 0.6516], ["O", 0.2353, 0.6279, 0.6199], ["Ga", 0.5691, 0.6502, 0.3194], ["O", 0.7591, 0.2995, 0.9039], ["Hf", 0.7488, 0.8569, 0.577], ["Ga", 0.4598, 0.9739, 0.4984], ["O", 0.5407, 0.8696, 0.7008], ["O", 0.2927, 0.2829, 0.8095], ["Hf", 0.3489, 0.3943, 0.3828], ["O", 0.2104, 0.1757, 0.4216], ["O", 0.6695, 0.0581, 0.2451], ["Hf", 0.6151, 0.715, 0.7272], ["O", 0.4283, 0.2581, 0.3637], ["Hf", 0.4121, 0.724, 0.4076], ["O", 0.8219, 0.3829, 0.5523], ["O", 0.3821, 0.3361, 0.6499], ["O", 0.961, 0.9208, 0.4006], ["O", 0.168, 0.5406, 0.7201], ["O", 0.9183, 0.2904, 0.7636], ["O", 0.1456, 0.2185, 0.524], ["Hf", 0.87, 0.6965, 0.657], ["O", 0.6921, 0.2361, 0.4304], ["O", 0.1234, 0.9598, 0.4871], ["Hf", 0.1185, 0.8407, 0.5541], ["Hf", 0.257, 0.4407, 0.6602], ["Ga", 0.6264, 0.0006, 0.7576], ["O", 0.1637, 0.2833, 0.336], ["O", 0.5333, 0.6198, 0.4076], ["O", 0.2043, 0.0308, 0.7163], ["O", 0.0355, 0.706, 0.7056], ["O", 0.5438, 0.9061, 0.4489], ["O", 0.7793, 0.4522, 0.7586], ["Ga", 0.2472, 0.4193, 0.518], ["O", 0.5459, 0.8342, 0.5837], ["O", 0.8978, 0.4031, 0.6713], ["O", 0.8287, 0.7472, 0.7442], ["O", 0.6333, 0.6353, 0.5452], ["O", 0.7964, 0.758, 0.8644], ["O", 0.9906, 0.6621, 0.8143], ["Ga", 0.0324, 0.3126, 0.3712], ["O", 0.8544, 0.2042, 0.3384], ["O", 0.8209, 0.9498, 0.5024], ["Hf", 0.5892, 0.0224, 0.6251], ["O", 0.5638, 0.0552, 0.3554], ["O", 0.0019, 0.6611, 0.6004], ["Hf", 0.8591, 0.9314, 0.8226], ["O", 0.6701, 0.4564, 0.4571], ["O", 0.9565, 0.4766, 0.2698], ["O", 0.0573, 0.3346, 0.6229], ["Hf", 0.9919, 0.5033, 0.7579], ["O", 0.7445, 0.7286, 0.297], ["Hf", 0.117, 0.8378, 0.7699], ["O", 0.0148, 0.4479, 0.8424], ["O", 0.0937, 0.4511, 0.5205], ["O", 0.9896, 0.2358, 0.2396], ["Hf", 0.0094, 0.0654, 0.4674], ["O", 0.4156, 0.6114, 0.6987], ["Hf", 0.117, 0.5706, 0.4522], ["Hf", 0.6517, 0.2995, 0.5065], ["O", 0.4433, 0.1405, 0.8459], ["Hf", 0.7769, 0.6047, 0.8166], ["O", 0.4998, 0.242, 0.7315], ["O", 0.6958, 0.4993, 0.6432], ["O", 0.5787, 0.5426, 0.7723], ["O", 0.6455, 0.1117, 0.8151], ["O", 0.6649, 0.8647, 0.7884], ["Hf", 0.1412, 0.1406, 0.7632], ["Hf", 0.3212, 0.7465, 0.6964], ["O", 0.3376, 0.634, 0.4898], ["O", 0.3627, 0.5026, 0.5814], ["O", 0.049, 0.6958, 0.4858], ["O", 0.7026, 0.1416, 0.6983], ["O", 0.4712, 0.7572, 0.3223], ["O", 0.4339, 0.1155, 0.4717], ["O", 0.0089, 0.0149, 0.2909], ["Hf", 0.8414, 0.2367, 0.846], ["O", 0.9843, 0.4502, 0.3916], ["O", 0.7195, 0.3452, 0.3145], ["O", 0.5584, 0.1971, 0.629], ["O", 0.2559, 0.0564, 0.5805], ["Hf", 0.822, 0.2482, 0.2622], ["Ga", 0.5275, 0.4696, 0.5968], ["O", 0.7254, 0.9373, 0.356], ["Hf", 0.9986, 0.4739, 0.5934], ["Ga", 0.8579, 0.8867, 0.3344], ["O", 0.9428, 0.1869, 0.4328], ["O", 0.3075, 0.8423, 0.5393], ["O", 0.9254, 0.0556, 0.7452], ["Hf", 0.3123, 0.1842, 0.5031], ["O", 0.3856, 0.4042, 0.4736], ["O", 0.4311, 0.478, 0.309], ["O", 0.286, 0.8229, 0.7673], ["Ga", 0.8828, 0.499, 0.3398], ["Hf", 0.6889, 0.3337, 0.6886], ["O", 0.6384, 0.4356, 0.8594], ["O", 0.6125, 0.0933, 0.5422], ["O", 0.24, 0.5023, 0.4025], ["Hf", 0.7294, 0.0791, 0.4121], ["Hf", 0.2138, 0.1128, 0.3296], ["O", 0.3079, 0.1643, 0.2565], ["Ga", 0.3667, 0.7046, 0.5621], ["Hf", 0.4891, 0.3391, 0.8016], ["Ga", 0.5831, 0.5528, 0.474], ["O", 0.9423, 0.6695, 0.367], ["Hf", 0.0837, 0.8243, 0.4103], ["Ga", 0.5904, 0.9441, 0.3041], ["O", 0.376, 0.9383, 0.6536], ["O", 0.1372, 0.2678, 0.706], ["O", 0.9373, 0.8496, 0.5958], ["Ga", 0.5779, 0.231, 0.3656], ["Hf", 0.9231, 0.1993, 0.6859], ["O", 0.0623, 0.9665, 0.8144], ["O", 0.496, 0.3215, 0.5477], ["O", 0.7939, 0.0367, 0.6252], ["O", 0.8888, 0.0937, 0.8674], ["H", 0.0844, 0.29, 0.254], ["H", 0.9913, 0.0778, 0.2672], ["H", 0.3839, 0.258, 0.2492], ["H", 0.0429, 0.5468, 0.2529], ["H", 0.5229, 0.1204, 0.8358], ["H", 0.7099, 0.3512, 0.8949], ["H", 0.0258, 0.5151, 0.8711], ["H", 0.4398, 0.1411, 0.8868]]}, "definitions": "The barrier for holes is the channel's valence edge less the insulator's, and that for electrons is the insulator's conduction edge less the channel's. By our own rule, the glass's valence edge passes over one filled level for every 20 anions, which in oxides usually puts it 0.2 to 0.7 eV under the highest, and with nitrogen can put it further. Its conduction edge passes over up to as many empty levels that are spread over fewer than ten atoms.", "run_times": ["r²SCAN and HSE06 on the channel in our DFT code, 2 runs (3 to 12 atoms): 8 to 30 s each on 16 vCPUs (AMD EPYC, Intel Xeon).", "melt, quench and vibrations of the glass with PET-MAD, 6 runs (114 atoms): 1,248 to 3,515 s each on 4 vCPUs (AMD EPYC, Intel Xeon).", "r²SCAN relaxation of the glass in our DFT code, 6 runs (114 atoms): 141 to 385 s each on 16 vCPUs (AMD EPYC).", "levels of the glass in our DFT code, once with HSE06 and twice with dielectric-dependent PBE0, 6 runs (114 atoms): 635 to 1,113 s each on 16 vCPUs (AMD EPYC, Intel Xeon).", "melt and quench of the film with PET-MAD, 16 runs (126 atoms): 1,435 to 2,856 s each on 4 vCPUs (AMD EPYC, Intel Xeon).", "relaxation of the sheet on the film with PET-MAD and D3, 16 runs (162 atoms): 470 to 765 s each on 4 vCPUs (AMD EPYC).", "r²SCAN+rVV10 relaxation of the stack in our DFT code, 16 runs (162 atoms): 79 to 251 s each on 16 vCPUs (AMD EPYC, Intel Xeon)."]}